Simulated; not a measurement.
{"formula": "FePd15Bi4", "space_group": "P4/mmm", "property": "orbital make-up of the electronic states", "method": {"name": "r²SCAN, with Löwdin's projections of the states", "program": "our DFT code", "known_error": "In our tests on 61 crystals, our DFT code and VASP agreed within 0.05 eV on a centre and 1 point on a share nine times in ten, but another choice of orbitals often changes a share by 10 to 60% of itself, and typically moves a centre by 0.1 eV, or by 0.3 for an early metal's d and 0.7 for a metal's p."}, "notes": ["Our DFT code projects the states on free atoms' orbitals, made orthogonal by Löwdin's method, and our own script averages over energy, so counts and shares are approximate.", "A shell's centre is the mean energy of the middle 80% of its filled states, over all its element's atoms, and its marks are the means around their 10% and 90% points. Its count includes its share of the bonds, so a formally empty shell has one too.", "Energies are from the Fermi level, and states are counted down to −12 eV, or −17 for Bi 6s and Bi 6p. A shell may have gaps between its marks, so its centre is a mean and needn't be a level. Weight in a distant band can pull a mark far out, and the centre too.", "Densities of states are of both spins, and are converged to about 5%, except beside narrow peaks and in dips. Those at the Fermi level are averaged over about 0.1 eV, so beside a steep edge they take in its tail.", "The rest of the states lies in shells that aren't named, such as most elements' outer s, or in no orbital, as between the atoms. Most metals' empty p shells aren't projected on, so their neighbours' counts and shares take in part of that weight.", "These states are calculated without spin–orbit coupling, which would split Bi 6p.", "The remaining notes are on the crystal's structure and ground state.", "r²SCAN puts the magnetic metals Cr, Fe and Co too low in energy beside many of their compounds, so one that has been made can seem unstable, most of all where that element is among its competing phases.", "r²SCAN can give a metal moments that are too large, or that the real one lacks, and can choose the wrong order."], "caution": "The crystal's structure or ground state is in some doubt; see the notes after the results.", "structure": {"cell": {"a": 4.069, "c": 20.146}, "sites": [["Fe", "1a", 0, 0, 0], ["Pd", "1c", 0.5, 0.5, 0], ["Pd", "2e", 0, 0.5, 0.5], ["Pd", "2h", 0.5, 0.5, 0.1957], ["Pd", "2h", 0.5, 0.5, 0.3985], ["Pd", "4i", 0, 0.5, 0.089], ["Pd", "4i", 0, 0.5, 0.2956], ["Bi", "2g", 0, 0, 0.1884], ["Bi", "2g", 0, 0, 0.3963]], "relaxed_in": "r²SCAN", "starting_structure": "a calculated one from the Alexandria database"}, "values": {"filled_shells": {"Fe 3d": {"electrons_per_atom": 6.3, "centre_eV": -4.13, "lower_mark_eV": -5.5, "upper_mark_eV": -1.3}, "Pd 4d": {"electrons_per_atom": 9.3, "centre_eV": -2.93, "lower_mark_eV": -4.8, "upper_mark_eV": -1.3}, "Bi 6s": {"electrons_per_atom": 1.7, "centre_eV": -11.52, "lower_mark_eV": -12.8, "upper_mark_eV": -2.9}, "Bi 6p": {"electrons_per_atom": 3.0, "centre_eV": -4.73, "lower_mark_eV": -6.3, "upper_mark_eV": -1.3}}, "states_at_the_fermi_level_per_eV_per_atom": 0.54, "mean_states_per_eV_per_atom_in_ranges_from_the_fermi_level": {"−1.5 to 0 eV": 0.73, "−0.3 to 0 eV": 0.39, "0 to 0.3 eV": 0.74, "0 to 1.5 eV": 0.54}, "shares_at_the_fermi_level_percent": {"Pd 4d": 53, "Bi 6p": 26, "Fe 3d": 9, "Bi 6s": 2, "the rest": 11}, "states_at_the_fermi_level_per_eV_per_atom_of_its_element": {"Fe 3d": 1.0, "Pd 4d": 0.38, "Bi 6s": 0.043, "Bi 6p": 0.69}}, "ground_state": {"method": "r²SCAN", "program": "our DFT code", "energy_above_hull_meV_per_atom": 20, "magnetic_order": "ferromagnetic", "kind_of_order_is_decided_in_this_method": false}, "notes_on_the_results": {"notes": ["Within 1.5 eV of the Fermi level the density of states, per eV and atom and averaged over about 0.1 eV, is highest (1.52) at the lower end of that range. Within 1.5 eV of the Fermi level it is lowest (0.31) at the upper end of that range.", "The remaining notes are on the crystal's structure and ground state.", "The magnetic order is undecided, since the lowest states are too close to rank with confidence."]}, "run_times": {"this_property": ["Our DFT code, r²SCAN single point with density of states (20 atoms, 243 k-points, 1,024-point k-mesh for the density of states, spin-polarised): 3.5 min on 16 vCPUs (Intel Xeon)."]}}